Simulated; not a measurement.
{"title": "Later ligand exchange, on amorphous SiO₂ with 4.1 OH per nm²: first Ta(NtBu)(NMe₂)₃ binds at O–H and loses NMe₂ as HNMe₂; and in this step the grafted group loses NMe₂ as HNMe₂ to another O–H", "sort": "later ligand exchange", "process": "Steps of this sort occur in a precursor's half-cycle of atomic layer deposition. These molecules and this surface are one of many combinations that were calculated for comparison, and need not be a working process.", "equation": "O–H* + O–Ta(NtBu)(NMe₂)₂* → (O)₂Ta(NtBu)(NMe₂)* + HNMe₂", "notation": "A star marks what is bound to the surface. The atoms before a grafted atom count the surface's hydrogens that its ligands have taken, and it may be bonded to more. NtBu is tert-butylimido and NMe₂ is dimethylamido.", "surface": "amorphous SiO₂ with 4.1 OH per nm², carrying the product of O–H* + Ta(NtBu)(NMe₂)₃ → O–Ta(NtBu)(NMe₂)₂* + HNMe₂. Its Ta atom is bonded to one O of the face's own", "molecules": ["Ta(NtBu)(NMe₂)₃, (tert-butylimido)tris(dimethylamido)tantalum", "HNMe₂, dimethylamine"], "series": [{"series": "on amorphous SiO₂ with 4.1 OH per nm²: first Ta(NtBu)L₃ binds at O–H and loses L as HL; and in this step the grafted group loses L as HL to another O–H", "what_changes": "the ligand L", "here": "NMe₂"}, {"series": "on amorphous SiO₂ with 4.1 OH per nm²: first a precursor of Ta binds at O–H and loses NMe₂ as HNMe₂; and in this step the grafted group loses NMe₂ as HNMe₂ to another O–H", "what_changes": "the rest of the precursor", "here": "Ta(NtBu)(NMe₂)₃"}], "method": {"slab": "The slab was cut from a glass that the learned potential PET-MAD-S 1.6 quenched from the melt, and that r²SCAN+rVV10 relaxed to zero stress. Its lower part is held, and the cut bonds there are capped with H or OH. That potential chose which silanols to condense, and annealed the top, and r²SCAN+rVV10 then chose among several forms. This is one patch of 1.5 nm² of one glass, whose sites differ from each other and from other patches'. It has strained small rings, and hollows about 5 Å deep. The first exchange was kept to silanols with another Si's within 3.2 Å, so that a second is in reach. For this record DFT relaxed all but the 34 held atoms of the slab's 133 (TaSi₂₉C₈H₃₂N₃O₆₀), in a periodic cell of 12.05 by 12.04 Å at 91° (1.45 nm²) that is 27.5 Å high. Any DFT that went into making the slab beforehand, as for its lattice constants, was done in our DFT code, another plane-wave PAW code.", "dft": "Plane-wave PAW DFT in VASP 6.6.1, with a cutoff of 500 eV, the Γ point alone, Gaussian smearing of 0.01 eV and a dipole correction. Each gas is one molecule in a box, at the same cutoff. The PAW datasets are VASP's C_GW_new, H_GW, N_GW_new, O_GW_new, Si and Ta_sv_GW, whose projectors are applied in real space on slabs. Structures were converged on r²SCAN+rVV10's own forces, to 0.03 eV/Å unless a doubt says otherwise, by our optimiser, in which a learned potential only chooses the next point. Each energy is then a single point from a fresh start, with its total moment held at a whole number. Where a closed shell on a slab had orbitals that polarise easily, or a narrow gap, a start with opposed moments was tried too, and a triplet if that won, if the gap was narrow or, in r²SCAN+rVV10, if one atom had filled and empty levels close together. A molecule with a small gap was tried at other total moments. Other methods began from r²SCAN+rVV10's moments, and on a slab kept an open shell's total. The lowest state is given, and that search can miss a lower one. The values in HSE06-D3(BJ), rev-vdW-DF2 and RPBE are such single points on r²SCAN+rVV10's structures, and not those methods' own minima or saddles. RPBE has no dispersion term, so can put a state that dispersion binds, as it does a large adsorbed molecule, far too high. Short launches in RPBE start each run, seed its spins, and print the charges of r²SCAN+rVV10's orbitals, which they then hold still. Their energies and forces, of which VASP can warn, aren't used.", "search": "Paths were searched with the potential PET-MAD (PET-MAD-S 1.6, learned from r²SCAN without spin), with D3(BJ) added. From 4 choices of reacting atoms it relaxed 224 poses with the bonds half made, tried to climb from 32 of them to saddles, and drove the bonds from 20 other starts, and found 50 paths, repeats included. A second learned potential made 181 further searches for saddles. The path that is given began as the second potential's proposal. 8 of the lowest paths were then tried in DFT. The record gives one that runs downhill from the gas if there is one, and otherwise the lowest, preferring those without side reactions. Each saddle has a negative curvature in DFT, and was followed down on both sides. A lower path, or another reaction altogether, may exist.", "zero_point_terms": "They are harmonic, from the vibrations of 16 atoms at and around the reacting bonds, with all the others held. Each is for r²SCAN+rVV10's own states, and needn't suit a method whose value is between others. DFT's are from central differences of 0.03 Å, which soften the turning of an X–H, so that a free H₂'s or HF's reads up to about 200i cm⁻¹. "}, "known_errors": ["This sort of step missed our check against measurements. Against 4 measured apparent activation energies, of silanes with silica's OH and of water with Al–CH₃, with zero-point terms added, r²SCAN+rVV10 was off by 0.27 eV on average (31% of their mean size), and too low in 2. On the same structures the error was 0.26 eV (30%) in HSE06-D3(BJ), 0.28 eV (33%) in rev-vdW-DF2, 0.48 eV (56%) in RPBE. Of 5 differences over 0.3 eV between those cases, r²SCAN+rVV10 had the right sign in 3, and was off by 0.45 eV (55%) on average. One reference was measured in supercritical CO₂, and one is our slope through two measured rates. No barrier of a metal precursor, or on a nitride, was checked. As a rough test of energies, one molecule's ligand exchanges in r²SCAN+rVV10 released this share of a whole cycle's measured heat, which includes the film's condensation: 72% for Al₂O₃. These checks, and any counts of repeated searches, are from calculations in our DFT code, another code. On our DFT code's structures for 81 cases, VASP's barriers and energies differed from that code's by a mean 0.016 eV in r²SCAN+rVV10 (1.4% of their mean size), by 0.009 eV or less in HSE06-D3(BJ) and RPBE (under 1%), and by 0.031 eV in rev-vdW-DF2 (3%). In the 38 quickest of 64 cases that were repeated whole, r²SCAN+rVV10's values differed by a median 0.013 eV (1%). But three of those searches ended with another path or site, and had values up to fourfold, or 1.5 eV, apart.", "In 97 random steps of this kind, searched with one potential, a second search with twice the tries found a path more than 0.1 eV lower, or one with no barrier, in 16, where barriers averaged 0.9 eV. Three slower ones hadn't ended, and neither search can find a mechanism that wasn't among its routes.", "In our DFT code, a finer k-mesh moved barriers and reaction energies by under 0.01 eV on average (under 1%), and by 0.17 eV at most.", "Energies are electronic ones, extrapolated to no smearing, with no zero-point, thermal or entropy terms and no spin–orbit coupling. They hold for this slab and coverage, and the slab's size wasn't varied for this case."], "doubts": ["Some of these results are doubtful; see the notes after them."], "reacting_bonds": {"site_and_mechanism": "at an OH bonded to one Si, with that group's own hydrogen", "bonds_to_form": ["H93–N126", "Ta101–O92"], "bonds_to_break": ["O92–H93"], "bonds_free_to_break_or_stay": ["Ta101–N126"]}, "outcome": "One saddle was found on the path. The path's largest rise is from the path's end to the products apart.", "values": [{"quantity": "barrier", "definition": "The energy of the saddle less that of the surface before the step. The path itself starts 0.16 eV above the latter, and no barrier between those two was calculated.", "eV": {"r²SCAN+rVV10": 0.41, "HSE06-D3(BJ)": 0.46, "rev-vdW-DF2": 0.36, "RPBE": 0.25}, "agreement": "The slab's 3 methods with dispersion span 0.10 eV, or 24% of r²SCAN+rVV10's value.", "zero_point_term_to_add_eV": {"r²SCAN+rVV10": -0.01}}, {"quantity": "reverse barrier", "definition": "The energy of the saddle less that of the path's end.", "eV": {"r²SCAN+rVV10": 0.8, "HSE06-D3(BJ)": 0.74, "rev-vdW-DF2": 0.74, "RPBE": 0.6}, "agreement": "The slab's 3 methods with dispersion span 0.06 eV, or 8% of r²SCAN+rVV10's value.", "zero_point_term_to_add_eV": {"r²SCAN+rVV10": -0.1}}, {"quantity": "largest rise", "definition": "Each method's own largest rise from one state to a later one, between the reactants and the products, among the states that it calculated. In r²SCAN+rVV10 it's from the path's end to the products apart.", "eV": {"r²SCAN+rVV10": 0.8, "HSE06-D3(BJ)": 0.71, "rev-vdW-DF2": 0.79, "RPBE": 0.25}, "agreement": "The slab's 3 methods with dispersion span 0.09 eV, or 11% of r²SCAN+rVV10's value.", "zero_point_term_to_add_eV": {"r²SCAN+rVV10": -0.09}}, {"quantity": "reaction energy", "definition": "The energy of the products apart less that of the surface before the step. It's negative where the step releases energy. The surface after was relaxed from this path's end, and may not be in its lowest form.", "eV": {"r²SCAN+rVV10": 0.41, "HSE06-D3(BJ)": 0.43, "rev-vdW-DF2": 0.41, "RPBE": -0.4}, "agreement": "The slab's 3 methods with dispersion agree on the sign, and span 0.02 eV, or 5% of r²SCAN+rVV10's value. RPBE, without dispersion, has the opposite sign to r²SCAN+rVV10.", "zero_point_term_to_add_eV": {"r²SCAN+rVV10": 0.0}}, {"quantity": "reaction energy to the lowest product found", "definition": "The same equation's energy, to the lowest product of a separate search over sites and conformers, which a learned potential proposed and DFT relaxed. No path to that product was calculated. This case's series take this value. Its route or site, before it relaxed: at an OH bonded to one Si, with that group's own hydrogen. In it O92 is bonded to Si71 and Ta101; Ta101 is bonded to N106, N126, O92 and O100. It's the lower of the two in r²SCAN+rVV10, but in RPBE the product of the plain reaction energy lies lower.", "eV": {"r²SCAN+rVV10": 0.29, "HSE06-D3(BJ)": 0.29, "rev-vdW-DF2": 0.27, "RPBE": -0.25}, "agreement": "The slab's 3 methods with dispersion agree on the sign, and span 0.02 eV, or 7% of r²SCAN+rVV10's value. RPBE, without dispersion, has the opposite sign to r²SCAN+rVV10."}, {"quantity": "reaction energy before anything leaves", "definition": "The energy of the path's end less that of the surface before the step.", "eV": {"r²SCAN+rVV10": -0.39, "HSE06-D3(BJ)": -0.28, "rev-vdW-DF2": -0.38, "RPBE": -0.35}, "agreement": "The slab's 3 methods with dispersion agree on the sign, and span 0.11 eV, or 28% of r²SCAN+rVV10's value. RPBE, without dispersion, has the same sign as r²SCAN+rVV10.", "zero_point_term_to_add_eV": {"r²SCAN+rVV10": 0.09}}, {"quantity": "desorption energy of what leaves", "definition": "The energy of the products apart less that of the path's end. It includes the surface's relaxation afterwards, and no barrier to it was searched for.", "eV": {"r²SCAN+rVV10": 0.8, "HSE06-D3(BJ)": 0.71, "rev-vdW-DF2": 0.79, "RPBE": -0.05}, "agreement": "The slab's 3 methods with dispersion agree on the sign, and span 0.09 eV, or 11% of r²SCAN+rVV10's value. RPBE, without dispersion, has the opposite sign to r²SCAN+rVV10.", "zero_point_term_to_add_eV": {"r²SCAN+rVV10": -0.09}}], "rate_constants": {"about": "log₁₀ of rates in s⁻¹ over one saddle at one site, by harmonic transition-state theory. Each takes its method's energies, and r²SCAN+rVV10's quantum vibrations of the atoms that the zero-point terms cover, with those under 50 cm⁻¹ raised to that. The spread is that of the methods with dispersion. It isn't the whole error, since tunnelling, other paths, anharmonic motion and the other atoms' entropy are left out. None is given where a barrier is too low for the theory, or from a molecule that the method binds by under 3kT. They haven't been checked against measurements, and aren't rates of growth or etching.", "tables": [{"of": "From the surface before the step over the saddle. Another stretch of the step rises by more than this barrier, so the whole step can be slower.", "rates": [{"celsius": 100, "log10_per_second": {"r²SCAN+rVV10": 6.7, "HSE06-D3(BJ)": 6.0, "rev-vdW-DF2": 7.3, "RPBE": 8.9}, "spread_in_decades": 1.3}, {"celsius": 200, "log10_per_second": {"r²SCAN+rVV10": 7.8, "HSE06-D3(BJ)": 7.2, "rev-vdW-DF2": 8.3, "RPBE": 9.5}, "spread_in_decades": 1.1}, {"celsius": 300, "log10_per_second": {"r²SCAN+rVV10": 8.5, "HSE06-D3(BJ)": 8.0, "rev-vdW-DF2": 8.9, "RPBE": 9.9}, "spread_in_decades": 0.9}, {"celsius": 400, "log10_per_second": {"r²SCAN+rVV10": 9.0, "HSE06-D3(BJ)": 8.6, "rev-vdW-DF2": 9.4, "RPBE": 10.2}, "spread_in_decades": 0.8}]}, {"of": "Backwards from the path's end over the saddle. The molecule can desorb instead, so this doesn't rank gases by how readily they react.", "rates": [{"celsius": 100, "log10_per_second": {"r²SCAN+rVV10": 2.9, "HSE06-D3(BJ)": 3.7, "rev-vdW-DF2": 3.7, "RPBE": null}, "spread_in_decades": 0.8}, {"celsius": 200, "log10_per_second": {"r²SCAN+rVV10": 4.9, "HSE06-D3(BJ)": 5.5, "rev-vdW-DF2": 5.6, "RPBE": null}, "spread_in_decades": 0.7}, {"celsius": 300, "log10_per_second": {"r²SCAN+rVV10": 6.2, "HSE06-D3(BJ)": 6.7, "rev-vdW-DF2": 6.8, "RPBE": null}, "spread_in_decades": 0.6}, {"celsius": 400, "log10_per_second": {"r²SCAN+rVV10": 7.1, "HSE06-D3(BJ)": 7.6, "rev-vdW-DF2": 7.6, "RPBE": null}, "spread_in_decades": 0.5}]}]}, "notes": ["HSE06-D3(BJ)'s exact exchange is on VASP's coarser grid (PRECFOCK = Fast). "], "states": {"about": "All of these are r²SCAN+rVV10's, unless a key names another method. An atom's number is its place in the cell, and a bonded neighbour is any atom within about 1.3 times the sum of the covalent radii, which at a saddle can be a mere contact. Energies count from the surface before the step, with any arriving gas far away. An imaginary wavenumber is from DFT's curvature along a direction that the optimiser's model gave, so its size is roughly a lower limit. A slab's gap and edges are those of the whole thin slab at its k-points, surface states and underside included, so they aren't the material's own. Where a molecule has no bound empty level, its LUMO is a state of its box. The dipole is the whole cell's, and is positive where its positive end is on top. Bader's charges are from VASP's smooth valence density, in basins that critic2 found, and in tests lay up to 0.23 e from those of our DFT code (about 6% of Si's, and 10% of H's). ", "in_order": [{"state": "the surface before the step", "is": "a minimum", "energy_eV": 0.0, "lengths_Å": {"H93–N126": 4.94, "Ta101–O92": 4.06, "O92–H93": 0.98, "Ta101–N126": 1.96}, "bonded_neighbours_Å": {"O92": "H93 0.98, Si71 1.61", "H93": "O92 0.98", "Ta101": "N106 1.76, N126 1.96, N117 2.01, O100 1.99", "N126": "C125 1.45, C127 1.46, Ta101 1.96"}, "bader_charges_e": {"O92": -1.5, "H93": 0.67, "Ta101": 2.45, "N126": -1.28}, "gap_eV": {"r²SCAN+rVV10": 4.27, "HSE06-D3(BJ)": 5.12}, "band_edges_from_the_vacuum_eV": {"r²SCAN+rVV10": {"highest_filled": -5.56, "lowest_empty": -1.3}, "HSE06-D3(BJ)": {"highest_filled": -6.18, "lowest_empty": -1.06}}, "dipole_e_Å": 0.03}, {"state": "the path's start", "is": "a minimum", "energy_eV": 0.16, "lengths_Å": {"H93–N126": 1.77, "Ta101–O92": 3.95, "O92–H93": 1.0, "Ta101–N126": 2.03}}, {"state": "the saddle", "is": "a saddle", "energy_eV": 0.41, "lengths_Å": {"H93–N126": 1.13, "Ta101–O92": 3.25, "O92–H93": 1.38, "Ta101–N126": 2.14}, "angles_deg": {"O92–H93–N126": 164, "Ta101–N126–H93": 97, "H93–O92–Ta101": 48, "N126–Ta101–O92": 50}, "bonded_neighbours_Å": {"O92": "Si71 1.57", "H93": "N126 1.13", "Ta101": "N106 1.76, N117 1.94, N126 2.14, O100 1.96", "N126": "H93 1.13, C125 1.47, C127 1.47, Ta101 2.14"}, "bader_charges_e": {"O92": -1.54, "H93": 0.59, "Ta101": 2.45, "N126": -1.31}, "gap_eV": {"r²SCAN+rVV10": 4.25, "HSE06-D3(BJ)": 5.22}, "dipole_e_Å": 0.37}, {"state": "the path's end", "is": "a minimum", "energy_eV": -0.39, "lengths_Å": {"H93–N126": 1.02, "Ta101–O92": 2.03, "O92–H93": 2.65, "Ta101–N126": 2.36}, "bonded_neighbours_Å": {"O92": "Si71 1.60, Ta101 2.03", "H93": "N126 1.02", "Ta101": "N106 1.77, N117 1.97, N126 2.36, O92 2.03, O100 2.06", "N126": "H93 1.02, C125 1.48, C127 1.48, Ta101 2.36"}, "bader_charges_e": {"O92": -1.5, "H93": 0.42, "Ta101": 2.58, "N126": -1.19}, "gap_eV": {"r²SCAN+rVV10": 4.04, "HSE06-D3(BJ)": 4.89}, "dipole_e_Å": 0.05}, {"state": "the surface after the step", "is": "a minimum", "lengths_Å": {"Ta101–O92": 1.98}, "bonded_neighbours_Å": {"O92": "Si71 1.60, Ta101 1.98", "Ta101": "N106 1.76, N117 1.94, O100 1.97, O92 1.98"}, "bader_charges_e": {"O92": -1.47, "Ta101": 2.56}, "gap_eV": {"r²SCAN+rVV10": 4.35, "HSE06-D3(BJ)": 5.23}, "band_edges_from_the_vacuum_eV": {"r²SCAN+rVV10": {"highest_filled": -5.97, "lowest_empty": -1.63}, "HSE06-D3(BJ)": {"highest_filled": -6.61, "lowest_empty": -1.38}}, "dipole_e_Å": -0.2}, {"state": "the leaving gas", "is": "a molecule of C₂H₇N", "lengths_Å": {"H93–N126": 1.01}, "bonded_neighbours_Å": {"H93": "N126 1.01", "N126": "H93 1.01, C125 1.45, C127 1.45"}, "bader_charges_e": {"H93": 0.39, "N126": -1.14}, "homo_lumo_gap_eV": {"r²SCAN+rVV10": 5.13, "HSE06-D3(BJ)": 5.59}}]}, "structures": {"about": "Positions in Å of the reacting groups and the atoms that hold them, with the vacuum along +z. The slab is periodic in its plane, so two bonded atoms may be printed a cell apart. The minima and saddles are r²SCAN+rVV10's.", "the path's start": "Si71 10.31 0.70 14.51; O92 11.25 0.78 15.80; H93 11.26 1.56 16.41; O100 11.25 5.21 15.69; Ta101 12.40 4.34 17.06; N106 12.71 5.48 18.38; N117 14.17 3.76 16.50; C125 12.18 1.67 18.57; N126 11.49 2.68 17.77; C127 10.15 2.95 18.31; H128 13.17 1.46 18.14; H129 12.31 2.01 19.61; H130 11.62 0.73 18.58; H131 9.70 3.82 17.80; H132 9.48 2.10 18.14; H133 10.19 3.18 19.38", "the saddle": "Si71 10.35 0.80 14.59; O92 11.25 1.12 15.83; H93 11.15 1.69 17.08; O100 11.23 5.08 15.62; Ta101 12.19 4.01 16.96; N106 12.48 5.11 18.30; N117 13.99 3.43 16.52; C125 12.06 1.72 19.01; N126 11.25 2.38 17.98; C127 9.90 2.71 18.46; H128 13.02 1.43 18.58; H129 12.23 2.40 19.85; H130 11.55 0.82 19.36; H131 9.29 3.13 17.65; H132 9.39 1.80 18.80; H133 9.95 3.43 19.29", "the path's end": "Si71 10.32 1.03 14.58; O92 11.19 1.66 15.77; H93 13.51 0.87 16.76; O100 11.24 4.81 15.49; Ta101 12.10 3.29 16.58; N106 11.55 3.84 18.17; N117 13.93 3.97 16.36; C125 14.30 1.75 18.42; N126 13.16 1.42 17.55; C127 12.21 0.55 18.29; H128 15.09 2.24 17.84; H129 13.96 2.44 19.19; H130 14.71 0.85 18.89; H131 11.39 0.27 17.64; H132 12.72 -0.35 18.66; H133 11.83 1.12 19.13"}, "notes_on_the_results": {"doubts": ["The step draws O100 and O92, which are to hold Ta101, from 4.5 to 3.5 Å apart. Its energies include any strain of that, and may be far lower at a closer pair."]}, "run_times": ["search for the lowest product with the learned potential PET-MAD and D3(BJ), 2 runs (133 to 143 atoms): 571 to 1,240 s each on 16 vCPUs (AMD EPYC, Intel Xeon).", "first guesses at the step's saddles with the learned potential PET-MAD and D3(BJ), 2 runs (133 to 143 atoms): 681 to 906 s each on 16 vCPUs (AMD EPYC, Intel Xeon).", "relaxations with a learned potential, and not DFT, 2 runs (123 to 133 atoms): 29 to 89 s each on one shared H100.", "checks of the proposed structures with the learned potential PET-MAD and D3(BJ), 3 runs (133 to 143 atoms): 82 to 200 s each on 8 vCPUs (AMD EPYC, Intel Xeon).", "r²SCAN+rVV10 relaxation in VASP, with the learned potential PET-MAD choosing the steps, 12 runs (101 to 133 atoms): 247 to 1,032 s each on 32 vCPUs (AMD EPYC, Intel Xeon).", "r²SCAN+rVV10 single point in VASP, after a rough start in RPBE, 15 runs (101 to 133 atoms): 233 to 1,226 s each on 32 vCPUs (AMD EPYC, Intel Xeon).", "r²SCAN+rVV10 relaxation of a molecule in VASP, with the learned potential PET-MAD choosing the steps, 4 runs (10 to 42 atoms): 175 to 4,165 s each on 8 vCPUs (AMD EPYC).", "r²SCAN+rVV10 single point of a molecule in VASP, after a rough start in RPBE, 3 runs (10 to 42 atoms): 117 to 379 s each on 8 vCPUs (AMD EPYC).", "search for the step's paths with the learned potential PET-MAD and D3(BJ) (133 atoms): 4,457 s on 16 vCPUs (AMD EPYC).", "searches for saddles and their ends with a learned potential, and not DFT, 3 runs (133 atoms): 47 to 146 s each on one shared H100.", "turning groups about their bonds, with no energies: 5 s on 4 vCPUs (Intel Xeon).", "r²SCAN+rVV10 search for saddles and their ends in VASP, with the learned potential PET-MAD choosing the steps (133 atoms): 13,705 s on 32 vCPUs (AMD EPYC).", "rev-vdW-DF2 single point in VASP, after a rough start in RPBE, 5 runs (123 to 133 atoms): 499 to 848 s each on 16 vCPUs (AMD EPYC, Intel Xeon).", "RPBE single point in VASP, after a rough start in RPBE, 5 runs (123 to 133 atoms): 428 to 606 s each on 16 vCPUs (AMD EPYC, Intel Xeon).", "HSE06-D3(BJ) single point in VASP, after a rough start in RPBE, 5 runs (123 to 133 atoms): 1,776 to 2,635 s each on 32 vCPUs (AMD EPYC, Intel Xeon).", "rev-vdW-DF2 single point of a molecule in VASP, after a rough start in RPBE (10 atoms): 52 s on 8 vCPUs (Intel Xeon).", "RPBE single point of a molecule in VASP, after a rough start in RPBE (10 atoms): 30 s on 8 vCPUs (Intel Xeon).", "HSE06-D3(BJ) single point of a molecule in VASP, after a rough start in RPBE (10 atoms): 30 s on 8 vCPUs (Intel Xeon).", "r²SCAN+rVV10 force constants by finite differences in VASP, 4 runs (123 to 133 atoms): 3,343 to 8,065 s each on 32 vCPUs (AMD EPYC, Intel Xeon).", "r²SCAN+rVV10 force constants by finite differences in VASP (10 atoms): 1,505 s on 8 vCPUs (Intel Xeon)."]}